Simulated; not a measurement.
{"material": "amorphous Tm₀.₉Mg₀.₁O₁.₄₅ on 4H-SiC", "family": "amorphous insulators on GaN and silicon carbide", "design": {"channel": "4H-SiC", "host": "Tm", "guest": "Mg", "share": 0.1, "nitrogen": 0}, "what": "one cell of amorphous Tm₀.₉Mg₀.₁O₁.₄₅", "formula": "Mg4Tm36O58", "method": "Quenched from the melt with the learned potential PET-MAD, which also gave the vibrations, and relaxed with its cell in r²SCAN (our DFT code). The gap with vibrations is from one snapshot, so its difference from the gap at rest is noisy. A gap is at Γ. It passes over one filled level for every 20 anions, and up to as many empty ones that are spread over fewer than ten atoms. The optical permittivity is from r²SCAN in VASP.", "check_against_measurements": {"summary": "Barriers for holes were compared with 18 photoemission values from three groups, mostly of simple oxides on GaN. A change of insulator within one group's values was 0.63 eV off, against 1.03 eV for predicting no change, but among the metal oxides alone it was hardly better than predicting no change. Barriers for electrons failed the same check (1.6 eV off, no better than no change), and oxynitrides, the interface's own dipole and the other properties are unchecked.", "properties": {"barrier for holes": {"bar": "missed, with an error in a change of 0.63 eV, where 0.5 was allowed and predicting no change gives 1.03", "least_change_taken_as_resolved": "0.65 eV"}}, "failed": {"barrier for electrons": "an error in a change of 1.63 eV, against a bar of 0.50 and 1.60 for predicting no change"}}, "known_limit": "Against 12 measured cases on GaN and SiC, ten of this method's conduction edges were within about 0.8 eV, as often high as low. MgO's was about 3 eV too low, and that of an oxide of Al and Ti 1.5 eV too high. So a change in the barrier for electrons between insulators was no better than predicting none. Where our DFT code holds a lanthanide's 4f shell in the core, it uses pslibrary's PAW files with an added f projector. That projector was set by agreement with VASP, so a repeat in VASP isn't wholly independent.", "caveats": ["The learned potential treated Tm as Lu. DFT has Tm with its 4f shell in the core, so the edges leave out any 4f levels.", "By our own rule, a cell is partly crystallised if its cations' strongest Bragg peak is over half a perfect crystal's. Glassy ones have 0.15 to 0.4 of it, and some lie between.", "The hybrid's gaps of these glasses can miss those of real films by about 2 eV either way. Silica's is 9.9 eV against a measured 8.9 (Afanas'ev and Stesmans, 2000), and MgO's barriers on GaN are 2.3 eV for holes and 0.1 for electrons, against a measured 1.2 and 2.8 (Supardan and colleagues, 2019)."], "quench_ps": 14.7, "partly_crystallised": true, "density_g_cm3": 8.732, "optical_permittivity_zz": 3.666, "gap_ev": {"r2scan": 4.083, "hse06": 5.092, "dielectric_dependent_pbe0": 6.034, "dielectric_dependent_pbe0_with_vibrations": 5.829}, "cations": {"Mg": {"anions_around": 5.25, "median_bond_angstrom": 2.048}, "Tm": {"anions_around": 6.222, "median_bond_angstrom": 2.234}}, "largest_force_left_ev_angstrom": 0.016, "structure_from_learned_potential": {"lattice_angstrom": [[11.067, 0.0, 0.0], [0.0, 11.067, 0.0], [0.0, 0.0, 11.067]], "sites_fractional": [["Mg", 0.5634, 0.2201, 0.7671], ["O", 0.3159, 0.3972, 0.6126], ["O", 0.6336, 0.7901, 0.7941], ["Tm", 0.318, 0.4132, 0.8022], ["Tm", 0.6847, 0.0896, 0.2484], ["Tm", 0.801, 0.1151, 0.8355], ["Tm", 0.1494, 0.7894, 0.2671], ["Tm", 0.6269, 0.6394, 0.1362], ["O", 0.5676, 0.9856, 0.1288], ["O", 0.616, 0.2557, 0.1296], ["O", 0.9905, 0.1384, 0.8224], ["Tm", 0.4057, 0.0646, 0.3823], ["O", 0.3744, 0.4476, 0.3609], ["Tm", 0.2064, 0.2489, 0.2166], ["O", 0.8362, 0.914, 0.8677], ["Tm", 0.803, 0.3181, 0.0968], ["Tm", 0.115, 0.6474, 0.8553], ["O", 0.9586, 0.6533, 0.3217], ["Tm", 0.846, 0.7949, 0.253], ["Tm", 0.5117, 0.3385, 0.2722], ["O", 0.8505, 0.6249, 0.5641], ["O", 0.704, 0.8527, 0.5643], ["Tm", 0.9762, 0.054, 0.1899], ["O", 0.2653, 0.1568, 0.4561], ["Tm", 0.8375, 0.9935, 0.503], ["Tm", 0.7996, 0.5194, 0.3995], ["O", 0.9665, 0.3839, 0.0265], ["O", 0.8233, 0.1211, 0.1067], ["Tm", 0.1326, 0.0081, 0.4556], ["Tm", 0.2, 0.4756, 0.4619], ["Mg", 0.8898, 0.5351, 0.9586], ["O", 0.6265, 0.4232, 0.4085], ["Tm", 0.8057, 0.761, 0.7096], ["O", 0.2382, 0.2264, 0.8089], ["Tm", 0.582, 0.7757, 0.4237], ["Tm", 0.4628, 0.7055, 0.8358], ["O", 0.8733, 0.3998, 0.2637], ["Tm", 0.3341, 0.0466, 0.7877], ["O", 0.3881, 0.1896, 0.2074], ["O", 0.4102, 0.874, 0.7416], ["Tm", 0.6621, 0.889, 0.9618], ["O", 0.9479, 0.8699, 0.6254], ["O", 0.0151, 0.6375, 0.0319], ["O", 0.0782, 0.3554, 0.5628], ["O", 0.8147, 0.1521, 0.3825], ["Tm", 0.3369, 0.5624, 0.193], ["Tm", 0.0853, 0.2685, 0.9242], ["O", 0.0755, 0.1412, 0.3141], ["O", 0.844, 0.3769, 0.5329], ["O", 0.7231, 0.9209, 0.3334], ["O", 0.4781, 0.5178, 0.8484], ["O", 0.1882, 0.6069, 0.3016], ["Tm", 0.416, 0.8602, 0.144], ["O", 0.4593, 0.1142, 0.669], ["Tm", 0.1877, 0.2165, 0.6226], ["Tm", 0.4807, 0.1371, 0.0358], ["O", 0.1171, 0.1281, 0.0715], ["O", 0.6027, 0.0536, 0.87], ["O", 0.52, 0.7544, 0.0133], ["O", 0.5828, 0.349, 0.6487], ["O", 0.1021, 0.5963, 0.5862], ["O", 0.7751, 0.773, 0.0762], ["O", 0.1091, 0.3768, 0.3258], ["O", 0.4718, 0.7165, 0.2572], ["O", 0.0879, 0.8516, 0.8753], ["Tm", 0.0422, 0.5016, 0.1865], ["O", 0.5651, 0.1744, 0.3823], ["Tm", 0.4831, 0.4689, 0.5396], ["Mg", 0.0355, 0.9752, 0.7436], ["O", 0.0046, 0.1143, 0.549], ["Tm", 0.0056, 0.732, 0.4996], ["O", 0.7087, 0.6666, 0.3099], ["Tm", 0.175, 0.9328, 0.0213], ["O", 0.219, 0.42, 0.1116], ["O", 0.1823, 0.8143, 0.4654], ["O", 0.4531, 0.2739, 0.9001], ["Tm", 0.5738, 0.9568, 0.6695], ["O", 0.3505, 0.9961, 0.9835], ["O", 0.2849, 0.6626, 0.7657], ["Tm", 0.5811, 0.4071, 0.9607], ["O", 0.0163, 0.8773, 0.1306], ["O", 0.4578, 0.9107, 0.4908], ["O", 0.7242, 0.2841, 0.8924], ["O", 0.1183, 0.4489, 0.8229], ["Tm", 0.6889, 0.2592, 0.5199], ["O", 0.5055, 0.4828, 0.1323], ["O", 0.7353, 0.505, 0.0375], ["Mg", 0.9342, 0.8036, 0.9831], ["O", 0.9182, 0.62, 0.8051], ["O", 0.1951, 0.0084, 0.6597], ["Tm", 0.3225, 0.7805, 0.5977], ["O", 0.2773, 0.9457, 0.2682], ["O", 0.254, 0.7618, 0.098], ["Tm", 0.9705, 0.2703, 0.4204], ["O", 0.9766, 0.9081, 0.3658], ["O", 0.4718, 0.6619, 0.5498], ["Tm", 0.9638, 0.4815, 0.6585], ["O", 0.7302, 0.1024, 0.6471]]}, "structure_after_r2scan": {"lattice_angstrom": [[11.422, -0.159, 0.035], [-0.159, 10.955, -0.353], [0.035, -0.353, 10.814]], "sites_fractional": [["Mg", 0.592, 0.1895, 0.77], ["O", 0.3505, 0.4333, 0.5826], ["O", 0.6307, 0.7757, 0.791], ["Tm", 0.2877, 0.4473, 0.7632], ["Tm", 0.6362, 0.0699, 0.289], ["Tm", 0.8205, 0.1102, 0.8519], ["Tm", 0.1302, 0.7578, 0.2265], ["Tm", 0.6143, 0.6267, 0.1288], ["O", 0.5696, 0.972, 0.1246], ["O", 0.6299, 0.2297, 0.168], ["O", 0.003, 0.1465, 0.8034], ["Tm", 0.4163, 0.1018, 0.4717], ["O", 0.3429, 0.4127, 0.3094], ["Tm", 0.224, 0.2533, 0.2149], ["O", 0.8369, 0.9111, 0.8662], ["Tm", 0.7875, 0.3149, 0.0868], ["Tm", 0.1319, 0.6633, 0.9152], ["O", 0.9539, 0.634, 0.3294], ["Tm", 0.856, 0.7693, 0.2369], ["Tm", 0.5138, 0.3439, 0.2848], ["O", 0.8721, 0.6278, 0.5745], ["O", 0.7019, 0.8464, 0.5518], ["Tm", 0.9089, 0.0507, 0.2098], ["O", 0.2426, 0.1532, 0.4714], ["Tm", 0.8416, 0.988, 0.5012], ["Tm", 0.8026, 0.5233, 0.4083], ["O", 0.9495, 0.4012, 0.0217], ["O", 0.8499, 0.1301, 0.0532], ["Tm", 0.1336, 0.004, 0.4007], ["Tm", 0.2139, 0.4726, 0.4515], ["Mg", 0.873, 0.563, 0.9806], ["O", 0.6247, 0.4472, 0.442], ["Tm", 0.8113, 0.761, 0.7132], ["O", 0.2408, 0.2588, 0.7944], ["Tm", 0.5664, 0.7661, 0.4122], ["Tm", 0.4499, 0.7213, 0.8412], ["O", 0.8681, 0.3896, 0.2699], ["Tm", 0.3422, 0.0711, 0.8035], ["O", 0.4011, 0.1803, 0.2194], ["O", 0.408, 0.8789, 0.7372], ["Tm", 0.6678, 0.8781, 0.9723], ["O", 0.9442, 0.8749, 0.6318], ["O", 0.0093, 0.6541, 0.0832], ["O", 0.0934, 0.3609, 0.5736], ["O", 0.8048, 0.1516, 0.3851], ["Tm", 0.329, 0.5454, 0.1695], ["Tm", 0.0963, 0.2994, 0.9349], ["O", 0.0662, 0.1324, 0.2722], ["O", 0.8593, 0.3851, 0.5413], ["O", 0.7644, 0.9314, 0.2908], ["O", 0.4678, 0.5258, 0.8085], ["O", 0.1884, 0.5979, 0.2961], ["Tm", 0.4095, 0.86, 0.1569], ["O", 0.4723, 0.0969, 0.6563], ["Tm", 0.1328, 0.1848, 0.6433], ["Tm", 0.495, 0.1297, 0.0477], ["O", 0.1676, 0.1619, 0.0393], ["O", 0.6138, 0.0315, 0.8676], ["O", 0.5207, 0.7507, 0.0186], ["O", 0.6065, 0.3548, 0.6937], ["O", 0.1287, 0.6145, 0.5844], ["O", 0.7775, 0.742, 0.0553], ["O", 0.1043, 0.3685, 0.3248], ["O", 0.4628, 0.6986, 0.2502], ["O", 0.0921, 0.855, 0.8964], ["Tm", 0.0298, 0.4833, 0.1955], ["O", 0.5596, 0.2075, 0.421], ["Tm", 0.5184, 0.5018, 0.6037], ["Mg", 0.043, 0.9594, 0.763], ["O", 0.0006, 0.1044, 0.5197], ["Tm", 0.0173, 0.7403, 0.4967], ["O", 0.7046, 0.6624, 0.3053], ["Tm", 0.1684, 0.976, 0.0482], ["O", 0.1955, 0.4128, 0.088], ["O", 0.1896, 0.8269, 0.4605], ["O", 0.4654, 0.2372, 0.8945], ["Tm", 0.5849, 0.9377, 0.6863], ["O", 0.3538, 0.9863, 0.9906], ["O", 0.2752, 0.6609, 0.7848], ["Tm", 0.5749, 0.4034, 0.9104], ["O", 0.9925, 0.8962, 0.1268], ["O", 0.4996, 0.9456, 0.3797], ["O", 0.7133, 0.2658, 0.8982], ["O", 0.1086, 0.4746, 0.828], ["Tm", 0.7036, 0.2716, 0.5405], ["O", 0.4992, 0.4628, 0.1104], ["O", 0.718, 0.4932, 0.0212], ["Mg", 0.9326, 0.8112, 0.9708], ["O", 0.9269, 0.65, 0.8333], ["O", 0.1982, 0.0018, 0.6918], ["Tm", 0.285, 0.7716, 0.6184], ["O", 0.2341, 0.9278, 0.2271], ["O", 0.2574, 0.7151, 0.0744], ["Tm", 0.972, 0.271, 0.4182], ["O", 0.9736, 0.8841, 0.3706], ["O", 0.4577, 0.6905, 0.5566], ["Tm", 0.9893, 0.5019, 0.6683], ["O", 0.7296, 0.1043, 0.6514]]}, "run_times": ["r²SCAN and HSE06 on the channel's crystal in our DFT code (8 atoms): 8 s on 16 vCPUs (Intel Xeon).", "melt, quench and vibrations of the glass with PET-MAD, 6 runs (98 atoms): 1,657 to 2,097 s each on 4 vCPUs (AMD EPYC).", "r²SCAN relaxation of the glass in our DFT code, 6 runs (98 atoms): 132 to 425 s each on 16 vCPUs (AMD EPYC, Intel Xeon).", "levels of the glass in our DFT code, once with HSE06 and twice with dielectric-dependent PBE0, 6 runs (98 atoms): 225 to 449 s each on 16 vCPUs (AMD EPYC, Intel Xeon).", "melt and quench of the insulator on the channel with PET-MAD, 10 runs (273 atoms): 746 to 1,688 s each on 16 vCPUs (AMD EPYC, Intel Xeon).", "r²SCAN relaxation of the stack in our DFT code, 10 runs (369 atoms): 211 to 372 s each on 16 vCPUs (AMD EPYC, Intel Xeon)."]}